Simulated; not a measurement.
{"formula": "La2O2Te", "space_group": "I4/mmm", "property": "Seebeck coefficient against doping and temperature", "of": {"carriers": "electrons"}, "method": {"name": "Boltzmann equation at a constant relaxation time, on r²SCAN's bands with spin–orbit coupling", "program": "The DFT code and BoltzTraP2 26.3.1"}, "notes": ["BoltzTraP2 interpolated the bands from 282 k-points that symmetry leaves distinct, and misses further points near the edges by about 1 meV.", "Each mass is that of one parabolic band with as many electrons and the same conductivity or Seebeck coefficient.", "The values without an axis are for grains of all orientations side by side.", "While one sign of carrier conducts, the coefficient depends on how the relaxation time changes with energy, and not on its length. The second set of values has scattering in proportion to the density of states, which in doped crystals missed measurements by more, nearly always falling short, and sometimes had the wrong sign.", "Doping only moves the Fermi level in the static crystal's bands, which is crude at 10²¹ per cm³. Phonon drag and polarons are left out, and whether the crystal can be so doped or so heated isn't calculated.", "The remaining notes are on the crystal's structure and ground state.", "The gap in r²SCAN is typically 20 to 30% too narrow, by our tests.", "With spin–orbit coupling a gap in r²SCAN is usually too narrow, so it needn't be nearer the real one than the gap without."], "caution": "Some of these results are doubtful; see the notes after them.", "structure": {"cell": {"a": 4.131, "c": 13.159}, "sites": [["La", "4e", 0, 0, 0.3409], ["O", "4d", 0, 0.5, 0.25], ["Te", "2a", 0, 0, 0]], "relaxed_in": "r²SCAN", "starting_structure": "a measured one from the Crystallography Open Database"}, "values": {"net_doping_per_cm3": [1e+18, 1e+19, 1e+20, 1e+21], "seebeck_coefficient_microvolt_per_K": {"300 K": [-710, -512, -318, -142], "600 K": [-792, -593, -396, -202], "900 K": [-823, -625, -426, -228]}, "seebeck_coefficient_with_scattering_by_density_of_states_microvolt_per_K": {"300 K": [-639, -442, -252, -128], "600 K": [-773, -575, -379, -200], "900 K": [-815, -617, -419, -224]}, "seebeck_coefficient_by_axis_microvolt_per_K": {"a": {"300 K": [-721, -523, -329, -156], "600 K": [-803, -605, -407, -212], "900 K": [-831, -633, -434, -234]}, "c": {"300 K": [-672, -474, -276, -80], "600 K": [-721, -523, -324, -121], "900 K": [-751, -553, -354, -154]}}, "conductivity_over_relaxation_time_1e18_per_ohm_m_s": {"300 K": [0.014, 0.14, 1.3, 11], "600 K": [0.011, 0.11, 1.1, 11], "900 K": [0.011, 0.11, 1.1, 10]}, "conductivity_over_relaxation_time_by_axis_1e18_per_ohm_m_s": {"a": {"300 K": [0.016, 0.16, 1.6, 14], "600 K": [0.015, 0.15, 1.5, 14], "900 K": [0.014, 0.14, 1.4, 14]}, "c": {"300 K": [0.0093, 0.092, 0.89, 6.0], "600 K": [0.0048, 0.048, 0.47, 3.6], "900 K": [0.0032, 0.032, 0.31, 2.6]}}, "fermi_level_above_the_conduction_band_bottom_eV": {"300 K": [-0.15, -0.09, -0.03, 0.05], "600 K": [-0.36, -0.24, -0.12, 0.02], "900 K": [-0.58, -0.4, -0.22, -0.03]}, "conductivity_mass_in_electron_masses": {"300 K": [2.0, 2.0, 2.1, 2.5], "600 K": [2.5, 2.5, 2.5, 2.6], "900 K": [2.7, 2.7, 2.7, 2.7]}, "seebeck_mass_in_electron_masses": {"300 K": [5.4, 5.4, 5.4, 5.7], "600 K": [5.0, 5.0, 5.0, 4.9], "900 K": [4.3, 4.3, 4.3, 4.1]}, "highest_power_factor_over_relaxation_time_1e10_W_per_m_K2_s": {"300 K": 23, "600 K": 44, "900 K": 54}, "doping_at_that_power_factor_per_cm3": {"300 K": 8e+20, "600 K": 1e+21, "900 K": 1e+21}, "seebeck_coefficient_at_that_power_factor_microvolt_per_K": {"300 K": -158, "600 K": -202, "900 K": -228}, "gap_of_these_bands_eV": 2.28}, "ground_state": {"method": "r²SCAN", "program": "dft", "energy_above_hull_meV_per_atom": 0, "magnetic_order": "none"}, "notes_on_the_results": {"notes": ["The bands have a gap of 2.28 eV, against a gap of 2.46 eV without spin–orbit coupling. r²SCAN puts empty f bands too low and filled ones too high, so these results would be unreliable if the narrow f bands of La lay near a band edge, which this calculation doesn't tell.", "Within 0.3 eV of their bottom, the conduction bands have minima at the zone-boundary point k = (0, 0, 1) (one valley), at a point near k = (0.39, 0.39, 1) (4 valleys) and at the zone-boundary point k = (0, 0, 1) (one valley, 0.12 eV higher). Here k is in the reciprocal axes of the conventional cell. Valleys with a barrier of under 15 meV between them count as one.", "The highest power factor is sought among the dopings of 10¹⁷ to 10²¹ per cm³ that give the coefficient the carriers' own sign, and leave the Fermi level within 0.5 eV of the gap. At 600 and 900 K it is still rising at one of those limits."], "on_the_method": {"known_error": "In our only tests with gaps over 1 eV in r²SCAN, on three oxides and TiCoSb, whose gaps reach 2.2 eV, it fell short of all 14 measured coefficients, typically by a third."}}, "run_times": {"this_property": ["r²SCAN+SOC single point with band energies (5 atoms, 100 k-points, bands at 48 k-points): 22 s on 4 vCPUs (AMD EPYC).", "r²SCAN+SOC single point with band energies, 2 runs (5 atoms, 100 k-points): 11 s (bands at 115 k-points) and 15 s (bands at 147 k-points) on 16 vCPUs (AMD EPYC).", "BoltzTraP2, band interpolation and Boltzmann transport (5 atoms, 8 bands, 282 irreducible k-points): 5 s on 4 vCPUs (Intel Xeon).", "BoltzTraP2, band interpolation and search for valleys (5 atoms, 8 bands, 282 irreducible k-points): 3 s on 4 vCPUs (Intel Xeon).", "Together these used 8.9 vCPU-minutes."]}}